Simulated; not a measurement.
{"material": "amorphous SiO₂/largely crystalline HfO₂ with an oxide layer of 75% Y and 25% Nb", "family": "dipole layers between amorphous silica and largely crystalline hafnia", "design": {"dopant": "Nb", "codopant": "Y", "share": 75}, "added_cations_1e14_per_cm2": {"Nb": 1.81, "Y": 5.44}, "method": "Learned potentials made this structure. NEP89 quenched the two films, and PET-MAD relaxed them, and then, with every mass set to 25 u, melted the middle of the stack at 5000 K, held it at 3200 K for 4.5 ps, cooled it to 1400 K in 9 ps and then to 100 K, and relaxed it. r²SCAN at 500 eV (PAW, Γ point, dipole correction) then relaxed it for up to 12 steps, towards 0.12 eV/Å. Atoms tagged 0 stayed where the potentials put them, and those tagged 2 moved as one body. The undoped stacks' and crystalline oxides' values were calculated beforehand in the DFT code, with the same PAW files. A threshold shift is the vacuum step of a blank, which is the same stack with a layer of HfO₂, less this stack's.", "check_against_measurements": "This method missed its check: for six elements, differences between mean shifts were 0.32 V off, where 0.25 was allowed and predicting no change gives 0.44. That supports a large change's direction, and not its size. The other quantities are unchecked. No measured shift was compared for Nb. Measured with Y alone, in other stacks: −0.14 V for 0.1 nm of its oxide, and −0.22 V for 0.7 nm (Zheng et al., IEEE Transactions on Electron Devices, 2022).", "limits": "There is no silicon channel, gate metal or fixed charge, and the layer was put at the interface by hand. The potentials have no explicit long-range electrostatics. PET-MAD's energies favour large dipoles more than r²SCAN's do, so it probably exaggerates differences between layers. The slab's free faces can set its gap. The melt's height is fixed by an assumed volume for each oxide, which the added thickness mostly repeats.", "note": "This is one small glass. Its step scatters from glass to glass by 0.6 to 1.2 V, depending on the layer, so only the mean of many is a prediction. A state's shares are as the DFT code divides it among the atoms, and another division would give other shares.", "zero_of_the_shifts": "The blank only adds HfO₂ to HfO₂, which should shift nothing, yet its vacuum step lies 0.26 ± 0.05 V from that of the stack with no layer, for an unknown cause. So the zero of these shifts is unsure by about that much, and those from the blank were mostly more negative than the measured ones.", "threshold_shift_of_all_cells_V": {"mean": -0.374, "standard_error": 0.071, "cells": 128, "mean_from_the_stack_with_no_layer": -0.109}, "r2SCAN": {"vacuum_step_hafnia_less_silica_eV": -2.004, "slab_gap_eV": 3.693, "highest_filled_state_shares": {"O": 0.95, "Si": 0.03, "Hf": 0.0, "Y": 0.01, "Nb": 0.0}, "lowest_empty_state_shares": {"O": 0.34, "Si": 0.01, "Hf": 0.07, "Y": 0.02, "Nb": 0.57}, "threshold_shift_V": 0.109, "largest_force_left_eV_per_angstrom": 0.094, "dopants": {"Nb": {"effective_coordination_number": 5.06, "oxygen_bond_angstrom": 1.956, "share_of_its_oxygens_on_Si": 0.64, "share_of_its_oxygens_on_Hf": 0.36}, "Y": {"effective_coordination_number": 5.56, "oxygen_bond_angstrom": 2.266, "share_of_its_oxygens_on_Si": 0.56, "share_of_its_oxygens_on_Hf": 0.66}}, "Si_O_Si_bridges": 35, "oxygens_on_one_Si": 27, "O_O_bonds": 0}, "structure_from_the_learned_potentials": {"cell_angstrom": [10.5, 10.5, 29.0], "elements": "O O O O Si Si O Si Si Si Si O O Si O O O O Si O O O Si O O O Si Si O Si Si Si Si O O O O Si O O O Si O Si O O O O Si O O O O O O Si Si O Si O O O O O Si O O O O Si O O Hf O O O O O O O O O O O O O O Hf O Hf O Hf O O Hf O O O O O Hf Hf O Hf O O O O O Hf O Hf Hf Hf O Hf O Hf O Hf O O O O O O Hf Hf Hf O Hf O O O Hf Hf Hf O O O O Hf Hf O O O O Y O O O O O Nb O Y O O Y O Nb O O Y Y Y", "tags": "1110011010111111010010010010010001010111011110111000001101001110101001011121111211222112221122121211212122222221122212121212111222121121211211121111111111111111111111", "positions_angstrom": [[3.464, 5.214, 12.077], [9.226, 7.83, 11.349], [0.752, 7.107, 13.11], [1.158, 9.436, 7.099], [10.282, 9.322, 7.905], [4.218, 8.107, 16.677], [2.088, 3.486, 10.606], [3.871, 9.848, 6.413], [0.632, 2.216, 12.547], [7.702, 5.45, 6.365], [4.979, 10.472, 11.625], [1.43, 9.361, 14.558], [0.68, 6.096, 10.761], [6.27, 6.42, 15.229], [7.48, 1.012, 13.754], [1.826, 1.345, 9.14], [6.388, 6.367, 6.166], [10.304, 1.278, 13.628], [8.786, 3.986, 8.758], [4.925, 8.612, 6.243], [10.461, 3.724, 9.115], [4.45, 1.598, 8.735], [5.206, 7.167, 6.926], [8.443, 10.362, 10.95], [5.641, 7.363, 8.491], [8.546, 9.056, 5.325], [0.192, 10.139, 13.879], [4.771, 2.083, 7.222], [7.656, 3.997, 5.63], [0.962, 2.621, 9.799], [1.164, 9.407, 5.487], [3.706, 4.853, 7.822], [9.131, 0.048, 5.728], [4.801, 4.89, 9.04], [3.899, 6.18, 6.886], [8.059, 3.55, 10.118], [9.299, 10.493, 7.358], [4.067, 4.974, 13.573], [3.79, 8.058, 15.091], [0.608, 0.512, 18.408], [9.624, 7.906, 7.445], [9.702, 9.43, 10.972], [4.4, 3.418, 13.829], [9.667, 4.525, 13.705], [5.839, 9.138, 12.077], [0.422, 7.996, 5.079], [3.714, 10.346, 10.571], [6.132, 6.271, 10.869], [5.115, 6.387, 9.676], [3.931, 3.467, 6.99], [6.352, 2.299, 7.089], [4.395, 0.877, 6.178], [0.125, 0.099, 5.022], [2.744, 9.601, 5.229], [9.11, 5.665, 12.605], [3.303, 0.516, 9.139], [9.46, 7.758, 5.809], [5.501, 9.13, 16.814], [7.792, 2.586, 6.436], [8.871, 6.288, 5.589], [6.87, 7.757, 14.498], [8.55, 3.465, 14.209], [10.166, 5.236, 15.049], [8.246, 1.367, 5.446], [3.394, 0.615, 16.656], [8.867, 2.793, 7.647], [0.119, 9.665, 12.314], [2.251, 5.004, 8.52], [7.91, 5.144, 7.97], [10.256, 6.678, 11.962], [3.472, 9.816, 8.001], [10.473, 9.352, 9.533], [1.963, 7.232, 14.684], [6.089, 8.279, 19.204], [1.45, 9.586, 23.975], [8.731, 9.6, 20.314], [0.285, 5.99, 19.95], [7.46, 2.592, 16.489], [7.437, 5.586, 16.003], [6.693, 6.088, 23.978], [3.486, 9.619, 20.221], [0.013, 4.721, 17.77], [1.765, 7.836, 22.159], [9.508, 9.591, 23.926], [9.505, 6.095, 23.933], [2.253, 1.463, 15.794], [0.234, 2.761, 19.676], [5.546, 0.838, 23.547], [4.295, 4.345, 21.965], [8.137, 6.092, 22.456], [5.325, 5.834, 19.606], [4.325, 7.714, 19.862], [4.295, 0.838, 21.96], [7.021, 4.34, 22.162], [8.984, 4.206, 16.371], [7.02, 0.84, 22.162], [2.905, 6.185, 20.285], [4.251, 6.098, 23.924], [9.992, 2.411, 16.265], [2.655, 4.465, 18.256], [5.549, 4.34, 23.55], [4.233, 0.978, 19.822], [7.019, 7.84, 22.165], [3.97, 4.359, 19.782], [1.768, 0.838, 22.158], [9.547, 0.84, 21.972], [9.507, 2.59, 23.927], [6.694, 9.59, 23.978], [1.766, 4.342, 22.153], [2.883, 9.588, 22.442], [4.252, 9.591, 23.915], [9.75, 0.936, 19.806], [3.496, 1.75, 14.108], [0.303, 0.838, 23.553], [9.546, 4.342, 21.973], [5.545, 7.839, 23.551], [2.916, 5.495, 14.567], [0.303, 4.339, 23.554], [0.365, 3.764, 12.914], [0.3, 7.837, 23.557], [8.466, 8.026, 18.075], [1.449, 6.085, 23.976], [8.429, 0.786, 18.327], [1.45, 2.592, 23.97], [4.65, 0.867, 15.668], [3.079, 2.562, 20.398], [7.113, 2.376, 18.531], [2.886, 6.09, 22.445], [8.135, 9.59, 22.454], [4.252, 2.59, 23.914], [9.571, 4.401, 19.776], [6.694, 2.589, 23.974], [6.007, 0.578, 18.982], [2.988, 9.576, 16.922], [8.137, 2.589, 22.453], [9.555, 7.766, 19.841], [2.884, 2.591, 22.44], [5.373, 3.015, 19.24], [8.261, 2.541, 20.278], [9.548, 7.837, 21.972], [8.273, 6.146, 20.254], [1.563, 6.232, 18.365], [7.122, 9.628, 18.041], [4.295, 7.838, 21.962], [4.389, 0.275, 13.15], [0.042, 1.944, 11.041], [7.428, 0.004, 16.142], [0.705, 9.368, 16.961], [5.877, 1.21, 11.198], [1.225, 7.162, 16.492], [5.515, 5.74, 13.917], [5.32, 6.695, 16.538], [3.583, 6.845, 10.08], [2.394, 5.379, 10.444], [9.677, 10.092, 15.187], [7.069, 7.395, 12.265], [8.047, 4.283, 18.337], [3.46, 7.42, 18.005], [7.815, 1.846, 11.469], [2.12, 1.733, 12.729], [8.488, 1.343, 15.283], [0.715, 8.167, 18.829], [3.346, 1.401, 18.057], [6.934, 6.3, 18.303], [1.279, 2.632, 17.713], [5.942, 9.837, 14.587]]}, "structure_after_r2SCAN": {"cell_angstrom": [10.5, 10.5, 29.0], "elements": "O O O O Si Si O Si Si Si Si O O Si O O O O Si O O O Si O O O Si Si O Si Si Si Si O O O O Si O O O Si O Si O O O O Si O O O O O O Si Si O Si O O O O O Si O O O O Si O O Hf O O O O O O O O O O O O O O Hf O Hf O Hf O O Hf O O O O O Hf Hf O Hf O O O O O Hf O Hf Hf Hf O Hf O Hf O Hf O O O O O O Hf Hf Hf O Hf O O O Hf Hf Hf O O O O Hf Hf O O O O Y O O O O O Nb O Y O O Y O Nb O O Y Y Y", "tags": "1110011010111111010010010010010001010111011110111000001101001110101001011121111211222112221122121211212122222221122212121212111222121121211211121111111111111111111111", "positions_angstrom": [[3.253, 5.437, 12.059], [9.084, 8.02, 11.235], [0.611, 7.363, 12.969], [1.158, 9.436, 7.099], [10.282, 9.322, 7.905], [4.015, 8.473, 16.558], [2.028, 3.584, 10.6], [3.871, 9.848, 6.413], [0.48, 2.453, 12.432], [7.702, 5.45, 6.365], [4.826, 10.691, 11.591], [1.211, 9.695, 14.466], [0.524, 6.244, 10.653], [6.074, 6.761, 15.124], [7.3, 1.258, 13.664], [1.813, 1.454, 9.044], [6.388, 6.367, 6.166], [10.084, 1.568, 13.5], [8.786, 3.986, 8.758], [4.925, 8.612, 6.243], [10.458, 3.824, 9.048], [4.45, 1.598, 8.735], [5.206, 7.167, 6.926], [8.27, 10.494, 10.758], [5.641, 7.363, 8.491], [8.546, 9.056, 5.325], [-0.045, 10.454, 13.798], [4.771, 2.083, 7.222], [7.656, 3.997, 5.63], [0.954, 2.714, 9.726], [1.164, 9.407, 5.487], [3.706, 4.853, 7.822], [9.131, 0.048, 5.728], [4.808, 4.909, 9.031], [3.899, 6.18, 6.886], [8.07, 3.638, 10.133], [9.299, 10.493, 7.358], [3.883, 5.294, 13.546], [3.606, 8.467, 14.967], [0.361, 0.895, 18.297], [9.624, 7.906, 7.445], [9.554, 9.604, 10.876], [4.224, 3.754, 13.858], [9.468, 4.754, 13.567], [5.684, 9.375, 12.062], [0.422, 7.996, 5.079], [3.568, 10.448, 10.563], [5.993, 6.376, 10.926], [5.056, 6.412, 9.665], [3.931, 3.467, 6.99], [6.352, 2.299, 7.089], [4.395, 0.877, 6.178], [0.125, 0.099, 5.022], [2.744, 9.601, 5.229], [8.947, 5.903, 12.486], [3.25, 0.562, 9.09], [9.46, 7.758, 5.809], [5.309, 9.465, 16.745], [7.792, 2.586, 6.436], [8.871, 6.288, 5.589], [6.719, 8.075, 14.408], [8.33, 3.736, 14.1], [9.977, 5.485, 14.9], [8.246, 1.367, 5.446], [3.171, 0.982, 16.561], [8.867, 2.793, 7.647], [-0.147, 9.907, 12.272], [2.251, 5.004, 8.52], [7.91, 5.144, 7.97], [10.118, 6.876, 11.837], [3.472, 9.816, 8.001], [10.456, 9.449, 9.526], [1.783, 7.604, 14.56], [5.844, 8.686, 19.136], [1.173, 10.023, 23.829], [8.435, 10.017, 20.143], [0.022, 6.396, 19.81], [7.213, 2.963, 16.362], [7.226, 5.926, 15.899], [6.415, 6.524, 23.832], [3.216, 10.051, 20.087], [-0.237, 5.108, 17.64], [1.487, 8.272, 22.012], [9.23, 10.028, 23.78], [9.227, 6.532, 23.787], [2.039, 1.806, 15.676], [-0.033, 3.168, 19.529], [5.268, 1.275, 23.401], [4.018, 4.782, 21.819], [7.86, 6.528, 22.31], [5.059, 6.255, 19.485], [4.058, 8.14, 19.721], [4.017, 1.275, 21.814], [6.743, 4.777, 22.016], [8.756, 4.556, 16.24], [6.742, 1.276, 22.016], [2.631, 6.607, 20.142], [3.973, 6.535, 23.777], [9.759, 2.745, 16.155], [2.408, 4.868, 18.106], [5.271, 4.776, 23.404], [3.976, 1.406, 19.696], [6.741, 8.276, 22.019], [3.705, 4.78, 19.64], [1.49, 1.275, 22.012], [9.27, 1.276, 21.826], [9.229, 3.026, 23.781], [6.416, 10.026, 23.832], [1.488, 4.779, 22.007], [2.605, 10.024, 22.296], [3.974, 10.027, 23.769], [9.496, 1.356, 19.667], [3.358, 2.059, 14.037], [0.025, 1.274, 23.407], [9.269, 4.779, 21.827], [5.267, 8.276, 23.405], [2.759, 5.876, 14.535], [0.026, 4.775, 23.408], [0.153, 3.997, 12.754], [0.023, 8.273, 23.41], [8.219, 8.404, 17.956], [1.172, 6.521, 23.83], [8.182, 1.233, 18.204], [1.172, 3.028, 23.823], [4.46, 1.205, 15.618], [2.8, 2.991, 20.254], [6.844, 2.792, 18.408], [2.608, 6.526, 22.299], [7.858, 10.026, 22.308], [3.975, 3.027, 23.768], [9.314, 4.808, 19.631], [6.416, 3.026, 23.828], [5.753, 0.994, 18.873], [2.782, 9.945, 16.833], [7.86, 3.026, 22.307], [9.306, 8.171, 19.698], [2.607, 3.028, 22.294], [5.099, 3.426, 19.109], [7.989, 2.973, 20.15], [9.27, 8.273, 21.826], [8.016, 6.562, 20.116], [1.305, 6.618, 18.218], [6.904, 10.027, 17.994], [4.017, 8.275, 21.816], [4.246, 0.572, 13.096], [-0.0, 2.038, 10.931], [7.211, 0.354, 16.086], [0.497, 9.748, 16.839], [5.703, 1.429, 11.13], [1.005, 7.53, 16.347], [5.328, 6.081, 13.82], [5.097, 7.05, 16.409], [3.502, 6.879, 9.972], [2.248, 5.495, 10.4], [9.461, 10.428, 15.118], [6.933, 7.653, 12.19], [7.795, 4.676, 18.203], [3.231, 7.789, 17.865], [7.668, 1.954, 11.404], [1.953, 1.983, 12.721], [8.253, 1.687, 15.208], [0.472, 8.557, 18.691], [3.091, 1.805, 17.939], [6.683, 6.695, 18.19], [1.052, 3.016, 17.578], [5.756, 10.122, 14.524]]}, "run_times": ["melt and quench of 2 cells with the learned potential PET-MAD, 64 runs (166 atoms): 2,129 to 5,341 s each on 4 vCPUs (AMD EPYC, Intel Xeon).", "r²SCAN relaxation, 128 runs (166 atoms): 112 to 781 s each on 16 vCPUs (AMD EPYC, Intel Xeon).", "HSE06 single point, 4 runs (166 atoms): 390 to 720 s each on 16 vCPUs (AMD EPYC, Intel Xeon)."]}